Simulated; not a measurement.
{"formula": "Ag2Al2TeS3", "space_group": "C2", "property": "point defect", "of": {"defect": "S on Te's site"}, "method": {"name": "r²SCAN supercell at one k-point, searched from several starting structures in PBEsol, corrected for its size, and set against HSE06's band edges", "program": "VASP 6.6.1, with our DFT code for the band edges and the permittivity, and pydefect 0.10.1 for the correction"}, "notes": ["Charges from +2 to −2 were calculated, in a supercell of 48 atoms whose images lie 10.7 Å apart. There, at one mean-value k-point, away from Γ, VASP relaxed 17 defect structures with PBEsol, and then, with r²SCAN, the best at each charge that the defect held. A relaxation stops, often at its first step in the second functional, once it is predicted to gain under 4 meV more in the first or 8 meV in the second, and that gain is counted. One that runs out of steps may have up to 50 meV left. The size correction (after Kumagai and Oba) uses a static permittivity of 8.0 to 8.7 by axis.", "The band edges are HSE06's, by our DFT code, 2.6 eV apart. Aligned by the mean electrostatic potential, HSE06's valence-band top lies 0.45 eV below r²SCAN's, and its conduction-band bottom 0.09 eV above r²SCAN's, whose gap is 2.06 eV with the supercell's settings. These values leave out spin–orbit coupling, which narrows the ground state's gap by 0.05 eV. Unless it is said below, a deep level stays put while those edges move, so its depth changes by that edge's shift.", "An electron that might trap itself beside it wasn't sought. Only the nearest neighbours are listed, so longer bonds may be left out.", "The remaining notes are on the crystal's structure and ground state.", "r²SCAN puts Cu's and Ag's filled d levels too high, so such a compound's gap is typically 0.6 to 1.1 eV too narrow, and can close."], "caution": "Some of these results are doubtful; see the notes after them.", "values": {"stable_charges": null, "transition_levels": null, "formation_energy_with_fermi_level_at_valence_band_top_eV": null, "formation_energy_with_fermi_level_in_mid_gap_eV": null}, "structure": {"cell": {"a": 12.043, "b": 5.796, "c": 6.028, "beta": 117.45}, "sites": [["Ag", "4c", 0.1412, 0, 0.8708], ["Al", "4c", 0.1313, 0.544, 0.3967], ["Te", "2a", 0, 0.3008, 0], ["S", "2b", 0, 0.7446, 0.5], ["S", "4c", 0.2496, 0.2874, 0.6989]], "relaxed_in": "r²SCAN", "starting_structure": "a calculated one from the Open Quantum Materials Database"}, "ground_state": {"method": "r²SCAN", "program": "our DFT code", "energy_above_hull_meV_per_atom": 49, "magnetic_order": "none"}, "notes_on_the_results": {"notes": ["The defect's levels aren't settled, since at a charge of +2 the whole cell rearranged. Started from the same rearrangement, the perfect supercell gains nothing that matters in PBEsol, so the rearrangement is the defect's own, and reaches too far for this cell.", "The study goes on without counting those runs of the defect, so none of the numbers below is settled. That leaves no calculated state at a charge of +2, though one there may be stable. It may lie far lower, so any formation energy below may be far too high, and any charge beyond those that were calculated is a guess. The states that are counted give no level in the gap.", "At a charge of 0, it has 2 Al at 2.29 Å and 2 Ag at 2.62 Å, where Te had 2 Al at 2.59 Å and 2 Ag at 2.79 Å.", "Formation energy, not settled: −0.21 eV with the Fermi level in mid-gap (−0.21 eV at the valence-band top and −0.21 eV at the conduction-band bottom), under the conditions of growth that favour the defect most, with chemical potentials, counted from the elements at 0 K, of −0.77 eV for S and 0.00 eV for Te, in equilibrium with solid Ag₂Te from our own calculations, solid Al₂S₃ from the Materials Project and solid AgAlS₂ from the Materials Project. Under the conditions that favour it least, it costs 0.23 eV more. Where the energy is below zero, the defect would form until it had moved the Fermi level. These energies put the crystal 49 meV per atom above its competing phases of other formulas, so it is taken as level with them, which narrows the chemical potentials' range or fixes them.", "At a charge of +2 and −2 at least one starting structure didn't settle, or rearranged the whole cell, and is left out.", "These further numbers aren't settled. A state at a charge of +2 isn't counted, since the whole cell rearranged. If it is counted, then by r²SCAN's own states, at +2, 0, −1 and −2, the uncounted state at a charge of +2 misses being stable by 1.15 eV."], "on_the_method": {"known_error": "This sort of defect wasn't checked systematically, but donors' levels deeper than 0.1 eV were 0.4 eV from measured ones on average, and anion vacancies' 0.6 eV; formation energies were 0.5 eV off for Schottky and Frenkel pairs, nearly all in halides, and a like calculation of neutral oxygen vacancies was 0.8 eV off."}}, "run_times": {"this_property": ["Our DFT code, r²SCAN single point (8 atoms, 60 k-points): 9 s on 4 vCPUs (AMD EPYC).", "Our DFT code, HSE06 single point with band energies (8 atoms, 60 k-points, bands at 3 k-points): 64 s on 16 vCPUs (AMD EPYC).", "Our DFT code, r²SCAN single point with band energies (8 atoms, 5×5×5 k-mesh, bands at 4 k-points): 18 s on 4 vCPUs (AMD EPYC).", "Our DFT code, r²SCAN DFPT Γ-point phonons, permittivity and Born charges with their ground state (8 atoms, 96 k-points, further k-points of its own for the field's response): 30 s on 16 vCPUs (AMD EPYC).", "pydefect, finite-size charge corrections, 16 runs: 2 to 3 s each on 4 vCPUs (AMD EPYC), summing to 38 s.", "Its runs, timed or not, include those on the perfect crystal, and any on an element, but not those behind its hull of competing phases."]}}